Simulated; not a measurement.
{"formula": "Mo2N", "space_group": "I4_1/amd", "property": "relaxed structure and ground state", "method": {"name": "BEEF-vdW", "program": "VASP 6.6.1", "in_general": "The crystal is relaxed with density functional theory in VASP, a plane-wave PAW code, using BEEF-vdW, a nonlocal van der Waals functional that was trained on molecules, solids and surfaces, with spin. DFT starts from a learned potential's guess (PET-MAD or PET-OMat) where that lies near the starting structure, and from the starting structure too where the guess goes far. A few collinear magnetic orders are tried wherever a moment survives, and the relaxation keeps the starting symmetry unless such an order lowers it. All this is at 0 K, for perfectly ordered crystals, without zero-point energy, spin–orbit coupling or a Hubbard U. VASP gives the energies, forces and stresses, and our own optimiser moves the atoms and the cell, with the stress corrected for the finite cutoff."}, "values": {"volume_Å3_per_atom": 12.16, "density_g_per_cm3": 9.37, "formation_energy_eV_per_atom": -0.202, "band_gap_eV": 0.0, "magnetic_order": "none"}, "structure": {"origin_choice": 2, "cell": {"a": 4.261, "c": 8.039}, "sites": [["Mo", "8e", 0, 0.25, 0.1365], ["N", "4a", 0, 0.75, 0.125]], "relaxed_in": "BEEF-vdW", "starting_structure": "a measured one from the Crystallography Open Database", "before_relaxation": {"space_group": "I4_1/amd", "origin_choice": 2, "cell": {"a": 4.2, "c": 8}, "sites": [["Mo", "8e", 0, 0.25, 0.133], ["N", "4a", 0, 0.75, 0.125]]}}, "measured": ["Measured at an unlisted temperature: a = 4.200 Å and c = 8.000 Å (Monatshefte für Chemie 101, 127, 1970; COD 1541975). The relaxed volume is 3.4% larger. In the measured cell, the relaxed fractional coordinates put every atom within 0.03 Å of its measured place."], "notes_on_the_results": {"notes": ["Relaxed Mo₂N: space group I4_1/amd, 6 atoms in the primitive cell, 12.16 Å³ per atom, 9.37 g/cm³", "Neighbours: Mo has 3 N (1 at 2.10 and 2 at 2.13 Å) and 12 Mo at 2.81 to 3.06 Å. N has 6 Mo (2 at 2.10 and 4 at 2.13 Å) [NMo₆ octahedron].", "Formation energy: −0.202 eV per atom, from bcc Mo (space group Im-3m) and N₂ molecules.", "Magnetism: no moments. No lower state came from starting with parallel or opposed spins.", "Band gap (BEEF-vdW): none, so it is a metal. The density of states at the Fermi level, averaged over about 0.1 eV, is 0.78 per eV per atom."]}, "run_times": {"this_calculation": ["VASP, BEEF-vdW single point, 12 runs: from 19 s (6 atoms, 75 k-points, spin-polarised, light settings) to 3.0 min (12 atoms, 216 k-points, spin-polarised, light settings) on 16 vCPUs, summing to 16 min.", "The learned potential PET-OMat, finite-difference Hessian to precondition DFT's relaxation, 2 runs (6 atoms): 9 to 12 s each on 4 vCPUs (AMD EPYC).", "VASP, BEEF-vdW relaxation, 2 runs (6 atoms): 99 s (245 k-points, 4 steps) and 4.1 min (600 k-points, 5 steps) on 16 vCPUs (AMD EPYC).", "VASP, BEEF-vdW single point with band energies (6 atoms, 600 k-points, bands at 153 k-points): 88 s on 16 vCPUs (AMD EPYC).", "Together these used 6.2 vCPU-hours."]}}